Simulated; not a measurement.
{"formula": "RbCoF3", "space_group": "Pm-3m", "property": "the phonon spectrum, its stability, and the vibrational entropy and zero-point energy", "method": {"name": "harmonic phonons, starting from the crystal as relaxed in r²SCAN+U (U = 2.3 eV on Co)", "program": "dft", "settings": {"functional": "PBEsol"}, "run_in": "PBEsol", "as_run": ["The crystal was first relaxed again in that method, from 14.01 to 13.65 Å³ per atom. Its largest moment there is 2.46 μB, where r²SCAN+U gave 2.64.", "The LO–TO splitting is from Born charges and ε∞ found by perturbation theory with PBEsol."], "by_quantity": ["standard entropy: PBEsol, harmonic, at 298 K, on the crystal relaxed again in that", "heat capacity: PBEsol, harmonic, at constant volume, at 298 K, on the crystal relaxed again in that", "highest phonon at Γ without LO–TO splitting: PBEsol, harmonic, on the crystal relaxed again in that"], "in_general": "Force constants come from frozen waves, after relaxing the crystal again if the functional is another, and the LO–TO splitting from Born charges. Anharmonicity is left out, so a structure that heat keeps stable can have imaginary modes. Soft modes depend strongly on the cell, and therefore on the functional. Nine in ten simple crystals' entropies lie within 6% of measured ones (76 tests; CRC Handbook; Robie and Hemingway, 1995). The DFT code gives the forces and Born charges. Our own scripts find the force constants and frequencies at the calculated wavevectors. phonopy interpolates between them, and the scripts sum over its modes."}, "structure": {"cell": {"a": 4.123}, "sites": [["Rb", "1a", 0, 0, 0], ["Co", "1b", 0.5, 0.5, 0.5], ["F", "3c", 0, 0.5, 0.5]], "relaxed_in": "r²SCAN+U (U = 2.3 eV on Co)", "starting_structure": "a calculated one from the Materials Cloud three-dimensional crystals database, as copied in the data set Massive Atomic Diversity"}, "values": {"has_no_imaginary_phonon_by_PBEsol": true, "lowest_optical_phonon_at_Γ_(negative_if_imaginary)_by_PBEsol_in_cm⁻¹": 118, "highest_phonon_at_Γ_without_the_LO_shift_by_PBEsol_in_cm⁻¹": 373, "lowest_phonon_among_the_waves_that_double_the_cell_(negative_if_imaginary)_by_PBEsol_in_cm⁻¹": 84, "most_imaginary_phonon_(negative_or_0_if_there_is_none)_by_PBEsol_in_cm⁻¹": 0, "top_of_the_phonon_spectrum_by_PBEsol_in_cm⁻¹": 454, "mean_phonon_frequency_by_PBEsol_in_cm⁻¹": 205, "ratio_of_the_lowest_phonon_gap's_upper_edge_to_its_lower_(1_if_there_is_no_gap)_by_PBEsol": 1.02, "zero-point_energy_by_PBEsol_in_meV_per_atom": 38.2, "vibrational_entropy_at_298_K_by_PBEsol_in_J/(K·mol_of_atoms)": 29.3, "harmonic_heat_capacity_at_298_K_by_PBEsol_in_J/(K·mol_of_atoms)": 22.7}, "notes_on_the_results": {"notes": ["Harmonic phonons with PBEsol, by frozen waves at 6 distinct wavevectors, interpolated by phonopy from a superlattice that is at least 11 Å across. The crystal was first relaxed again in that method, from 14.01 to 13.65 Å³ per atom. Its largest moment there is 2.46 μB, where r²SCAN+U gave 2.64. With its moments it has less symmetry than is printed, which can split modes. The LO–TO splitting is from Born charges and ε∞ found by perturbation theory with PBEsol.", "Structure in PBEsol: {\"group\": \"Pm-3m\", \"cell\": {\"a\": 4.087}, \"sites\": [[\"Rb\", \"1a\", 0, 0, 0], [\"Co\", \"1b\", 0.5, 0.5, 0.5], [\"F\", \"3c\", 0, 0.5, 0.5]]} Neighbours: Rb has 12 F at 2.89 Å [RbF₁₂ cuboctahedron]. Co has 6 F at 2.04 Å [CoF₆ octahedron]. F has 2 Co at 2.04 Å (180° apart) and 4 Rb at 2.89 Å. The shortest Rb–Co distance is 3.54 Å.", "Stability: no mode is imaginary at the wavevectors that were calculated, and the interpolation finds none between them, though it can miss a weak instability to a uniform strain.", "At Γ the optical modes are at 118 (×2), 123, 179 (×2), 205, 209, 230 (×2), 369 and 373 (×2) cm⁻¹. That is without the field of a longitudinal wave, with which the highest is 449 cm⁻¹. The whole spectrum's top is 454 cm⁻¹.", "On the zone's boundary, where a wave doubles the cell, the lowest mode at each point is 84 cm⁻¹ at X, 91 cm⁻¹ at M and 99 cm⁻¹ at R. The softest has 96% of its kinetic energy on Rb, and moves the atoms mostly across the wavevector. Rb moves furthest.", "Branches, with each element's share of their kinetic energy: 14 from 0 to 373 cm⁻¹ (58% F, 21% Rb, 21% Co); 1 from 380 to 454 cm⁻¹ (91% F). The gap between them is 7 cm⁻¹ wide, and the frequency of its upper edge is 1.02 times that of its lower edge.", "The mean frequency is 205 cm⁻¹. By element it is 99 for Rb, 211 for Co and 239 for F. At 298 K the root-mean-square displacement along one axis is 0.106 Å for Rb, 0.077 Å for Co and 0.110 Å for F.", "The zero-point energy is 38.2 meV per atom, and the vibrational free energy, with it, is −6 meV per atom at 298 K, −127 at 600 K and −345 at 1000 K. At 298 K the entropy is 29.3 and the heat capacity at constant volume 22.7 J/(K·mol of atoms), which is 91% of 3R. These leave out anharmonicity, thermal expansion and the spins' part.", "Dispersion: every mode's frequency in cm⁻¹ along three lines from Γ, in the reciprocal axes of the conventional cell, up to the wave that doubles the primitive cell. A point with * is interpolated. At ζ = 0 the modes have the field of a long wave along that line. The moments make some equivalent directions unlike. Each line is only one of those, and its indices don't say how it lies beside the spins' layers.", "Along (ζ, 0, 0), ζ = 0: 0 (×3), 118, 121, 127, 179, 180, 205, 216, 230, 266, 370, 373, 446; ζ = 1/8*: 27, 28, 50, 118, 120, 136, 180, 181, 204, 215, 228, 269, 370, 373, 439; ζ = 1/4*: 53, 54, 87, 115, 116, 159, 183, 184, 202, 214, 224, 280, 369, 372, 419; ζ = 3/8*: 75, 76, 108, 110, 113, 179, 186, 187, 195, 213, 222, 297, 367, 371, 394; ζ = 1/2: 84, 87, 105, 111, 116, 186, 188, 189, 191, 212, 221, 309, 367, 370, 380.", "Along (ζ, ζ, 0), ζ = 0: 0 (×3), 118, 119, 128, 179, 180, 205, 223, 230, 264, 372, 373, 443; ζ = 1/8*: 37, 39, 70, 118, 130, 132, 179, 186, 201, 220, 233, 268, 357, 371, 441; ζ = 1/4*: 65, 73, 104, 117, 149, 156, 177, 193, 202, 213, 243, 275, 312, 369, 434; ζ = 3/8*: 85, 89, 101, 129, 142, 180, 183, 188, 200, 230, 246, 267, 273, 366, 426; ζ = 1/2: 91, 95, 96, 129, 141, 185, 187, 191, 195, 216, 256, 259, 271, 365, 423.", "Along (ζ, ζ, ζ), ζ = 0: 0 (×3), 118 (×2), 129, 179 (×2), 205, 230 (×2), 261, 373 (×2), 440; ζ = 1/8*: 45 (×2), 85, 129 (×2), 129, 184 (×2), 196, 232 (×2), 267, 356 (×2), 443; ζ = 1/4: 78 (×2), 101, 143 (×2), 171, 174, 197 (×2), 236 (×2), 270, 310 (×2), 450; ζ = 3/8*: 95 (×2), 100, 136 (×2), 140, 217, 218 (×2), 228 (×2), 257, 264 (×2), 454; ζ = 1/2: 99 (×2), 103, 125 (×2), 125, 205 (×2), 235 (×2), 238, 241, 253 (×2), 454."]}, "run_times": {"this_calculation": ["PBEsol single point, 3 runs (10 atoms, spin-polarised): from 13 s (4×4×4 k-mesh) to 42 s (8×8×8 k-mesh) on 4 vCPUs (Intel Xeon), summing to 91 s.", "PBEsol single point, 30 runs (spin-polarised): from 25 s (10 atoms, 8×8×8 k-mesh) to 2.6 min (20 atoms, 256 k-points) on 16 vCPUs, summing to 39 min.", "PBEsol relaxation (10 atoms, 5×5×5 k-mesh, spin-polarised, 5 steps): 53 s on 4 vCPUs (Intel Xeon).", "PBEsol relaxation (10 atoms, 7×7×7 k-mesh, spin-polarised, 2 steps): 6 s on 16 vCPUs (AMD EPYC).", "PBEsol single point with band energies (10 atoms, 7×7×7 k-mesh, bands at 113 k-points, spin-polarised): 15 s on 16 vCPUs (Intel Xeon).", "PBEsol single point with band energies (10 atoms, 7×7×7 k-mesh, bands at 12 k-points, spin-polarised): 11 s on 4 vCPUs (AMD EPYC).", "PBEsol DFPT permittivity and Born charges with their ground state (10 atoms, 7×7×7 k-mesh, 8×8×8 k-mesh for the field's response in a reduced basis, spin-polarised): 82 s on 16 vCPUs (AMD EPYC).", "phonopy, phonon spectrum and thermal properties from given force constants (5 atoms): 1 s on 4 vCPUs (Intel Xeon).", "phonopy, phonon dispersion from given force constants (5 atoms): 1 s on 4 vCPUs (Intel Xeon).", "Together these used 11 vCPU-hours."]}}